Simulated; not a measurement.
{"formula": "C10H8BrNO3", "space_group": "P2_1", "property": "band gap", "method": {"name": "HSE06, without phonons or spin–orbit coupling, but for the values that name the coupling", "program": "dft", "known_error": ""}, "notes": ["Coordinates of k are in the reciprocal axes of the conventional cell."], "values": {"band_gap_eV": 3.77, "gap_type": "indirect", "valence_top_at": "zone-boundary point k = (0.5, 0, 0)", "conduction_bottom_at": "zone-boundary point k = (0, 0, 0.5)", "least_direct_gap_eV": 3.87, "least_direct_gap_at": "zone-boundary point k = (0.5, 0, 0)", "band_gap_with_spin_orbit_eV": 3.77}, "structure": {"cell": {"a": 6.973, "b": 6.855, "c": 9.949, "beta": 97.09}, "sites": [["C", "2a", 0.1453, 0, 0.3534], ["C", "2a", 0.178, 0.9344, 0.588], ["C", "2a", 0.1795, 0.8116, 0.3232], ["C", "2a", 0.2222, 0.0581, 0.9507], ["C", "2a", 0.2317, 0.0499, 0.7143], ["C", "2a", 0.2586, 0.6785, 0.4272], ["C", "2a", 0.2888, 0.2476, 0.9555], ["C", "2a", 0.302, 0.2387, 0.7186], ["C", "2a", 0.3156, 0.7696, 0.5642], ["C", "2a", 0.3335, 0.3413, 0.8396], ["H", "2a", 0.0329, 0.8742, 0.5912], ["H", "2a", 0.0979, 0.1101, 0.2781], ["H", "2a", 0.1533, 0.7618, 0.2193], ["H", "2a", 0.1877, 0.9756, 0.0369], ["H", "2a", 0.3126, 0.6615, 0.6441], ["H", "2a", 0.3256, 0.3071, 0.6237], ["H", "2a", 0.3833, 0.491, 0.8436], ["H", "2a", 0.4637, 0.8247, 0.5671], ["O", "2a", 0.1444, 0.7792, 0.8293], ["O", "2a", 0.1608, 0.0742, 0.4779], ["O", "2a", 0.2888, 0.5044, 0.4067], ["N", "2a", 0.198, 0.9585, 0.8314], ["Br", "2a", 0.3142, 0.3751, 0.125]], "relaxed_in": "r²SCAN+rVV10", "starting_structure": "a measured one from the Crystallography Open Database"}, "ground_state": {"method": "r²SCAN+rVV10", "program": "dft", "energy_above_hull_meV_per_atom": 392, "band_gap_eV": 2.89, "magnetic_order": "none"}, "notes_on_the_results": {"notes": ["Spin–orbit coupling doesn't change the gap in r²SCAN on this structure, and so is taken not to change HSE06's."]}, "run_times": {"this_property": ["HSE06 single point with band energies (46 atoms, 24 k-points, bands at 5 k-points): 40 s on 16 vCPUs (AMD EPYC).", "r²SCAN single point, 2 runs (46 atoms): 7 s (24 k-points) and 18 s (90 k-points) on 16 vCPUs (AMD EPYC).", "r²SCAN single point with band energies, 3 runs (46 atoms, 24 k-points): from 10 s (bands at 24 k-points) to 29 s (bands at 70 k-points) on 16 vCPUs (AMD EPYC), summing to 50 s.", "r²SCAN+SOC single point with band energies (46 atoms, 24 k-points, with a search for the band edges over many further k-points): 79 s on 16 vCPUs (AMD EPYC).", "Together these used 52 vCPU-minutes.", "Of these, the runs added for a study of the band edges with spin–orbit coupling (methods run: r²SCAN, r²SCAN+SOC) used 41 vCPU-minutes.", "A calculation may also rest on runs that weren't added for it."]}}